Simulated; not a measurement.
{"formula": "Zn2SnSiN4", "space_group": "Pmn2_1", "property": "Seebeck coefficient against doping and temperature", "of": {"carriers": "holes"}, "method": {"name": "Boltzmann equation at a constant relaxation time, on HSE06's bands with spin–orbit coupling, as our own script fitted them to its levels and r²SCAN's", "program": "The DFT code and BoltzTraP2 26.3.1", "known_error": "In our only tests with gaps over 1 eV in r²SCAN, on three oxides and TiCoSb, whose gaps reach 2.2 eV, it fell short of all 14 measured coefficients, typically by a third."}, "notes": ["BoltzTraP2 interpolated the bands from 271 k-points that symmetry leaves distinct, and misses further points near the edges by about 1 meV.", "Each mass is that of one parabolic band with as many holes and the same conductivity or Seebeck coefficient.", "The values without an axis are for grains of all orientations side by side.", "While one sign of carrier conducts, the coefficient depends on how the relaxation time changes with energy, and not on its length. The second set of values has scattering in proportion to the density of states, which in doped crystals missed measurements by more, nearly always falling short, and sometimes had the wrong sign.", "The highest power factor is sought among the dopings of 10¹⁷ to 10²¹ per cm³ that give the coefficient the carriers' own sign, and leave the Fermi level within 0.5 eV of the gap.", "Doping only moves the Fermi level in the static crystal's bands, which is crude at 10²¹ per cm³. Phonon drag and polarons are left out, and whether the crystal can be so doped or so heated isn't calculated.", "The remaining notes are on the crystal's structure and ground state.", "The gap in r²SCAN is typically 20 to 30% too narrow, by our tests."], "structure": {"cell": {"a": 6.348, "b": 5.623, "c": 5.256}, "sites": [["Zn", "4b", 0.2486, 0.1654, 0], ["Sn", "2a", 0, 0.347, 0.5001], ["Si", "2a", 0, 0.6733, 0.0013], ["N", "2a", 0, 0.3771, 0.8934], ["N", "2a", 0, 0.6765, 0.3331], ["N", "4b", 0.2246, 0.8224, 0.8881]], "relaxed_in": "r²SCAN", "starting_structure": "a calculated one from the Alexandria database"}, "values": {"net_doping_per_cm3": [1e+18, 1e+19, 1e+20, 1e+21], "seebeck_coefficient_microvolt_per_K": {"300 K": [610, 413, 224, 72], "600 K": [701, 503, 307, 126], "900 K": [749, 551, 354, 165]}, "seebeck_coefficient_with_scattering_by_density_of_states_microvolt_per_K": {"300 K": [548, 351, 167, 47], "600 K": [646, 449, 255, 86], "900 K": [697, 499, 302, 118]}, "seebeck_coefficient_by_axis_microvolt_per_K": {"a": {"300 K": [609, 411, 223, 70], "600 K": [698, 500, 304, 123], "900 K": [744, 546, 349, 160]}, "b": {"300 K": [610, 414, 229, 105], "600 K": [740, 542, 348, 173], "900 K": [804, 606, 409, 220]}, "c": {"300 K": [618, 421, 230, 72], "600 K": [702, 504, 307, 122], "900 K": [747, 549, 352, 162]}}, "conductivity_over_relaxation_time_1e18_per_ohm_m_s": {"300 K": [0.024, 0.24, 2.4, 22], "600 K": [0.022, 0.22, 2.2, 20], "900 K": [0.02, 0.2, 1.9, 18]}, "conductivity_over_relaxation_time_by_axis_1e18_per_ohm_m_s": {"a": {"300 K": [0.06, 0.59, 5.8, 52], "600 K": [0.053, 0.53, 5.2, 47], "900 K": [0.047, 0.47, 4.6, 42]}, "b": {"300 K": [0.0034, 0.034, 0.33, 3.7], "600 K": [0.0036, 0.036, 0.37, 4.1], "900 K": [0.0041, 0.041, 0.41, 4.4]}, "c": {"300 K": [0.0099, 0.099, 0.99, 9.3], "600 K": [0.0093, 0.093, 0.92, 8.4], "900 K": [0.0083, 0.083, 0.82, 7.5]}}, "fermi_level_below_the_valence_band_top_eV": {"300 K": [-0.12, -0.06, 0.01, 0.13], "600 K": [-0.3, -0.18, -0.05, 0.11], "900 K": [-0.49, -0.32, -0.13, 0.08]}, "conductivity_mass_in_electron_masses": {"300 K": [1.2, 1.2, 1.2, 1.3], "600 K": [1.3, 1.3, 1.3, 1.4], "900 K": [1.4, 1.4, 1.4, 1.6]}, "seebeck_mass_in_electron_masses": {"300 K": [2.5, 2.5, 2.5, 2.5], "600 K": [2.5, 2.5, 2.5, 2.4], "900 K": [2.4, 2.4, 2.4, 2.3]}, "highest_power_factor_over_relaxation_time_1e10_W_per_m_K2_s": {"300 K": 15, "600 K": 33, "900 K": 49}, "doping_at_that_power_factor_per_cm3": {"300 K": 4e+20, "600 K": 6e+20, "900 K": 1e+21}, "seebeck_coefficient_at_that_power_factor_microvolt_per_K": {"300 K": 134, "600 K": 159, "900 K": 168}, "gap_of_these_bands_eV": 2.56}, "ground_state": {"method": "r²SCAN", "program": "dft", "energy_above_hull_meV_per_atom": 21, "magnetic_order": "none"}, "notes_on_the_results": {"notes": ["The bands are r²SCAN's, corrected by a fit to HSE06's own levels at 40 k-points. Near the edges the fit misses a point that is left out of it by about 2 meV, on average.", "The bands have a gap of 2.56 eV, against a gap of 1.60 eV in r²SCAN with spin–orbit coupling.", "Within 0.3 eV of their top, the valence bands have maxima at Γ (one valley) and at Γ (one valley, 0.07 eV lower)."]}, "run_times": {"this_property": ["r²SCAN+SOC single point with band energies, 5 runs (16 atoms, 48 k-points): from 13 s (bands at 10 k-points) to 47 s (bands at 122 k-points) on 16 vCPUs (AMD EPYC), summing to 2.3 min.", "Gaussian-process model of a hybrid's correction to the bands, 3 runs: 2 to 3 s each on 4 vCPUs (AMD EPYC), summing to 7 s.", "HSE06+SOC single point with band energies, 2 runs (16 atoms, 24 k-points, light settings): 2.6 min (bands at 18 k-points) and 2.7 min (bands at 12 k-points) on 16 vCPUs (AMD EPYC).", "BoltzTraP2, band interpolation and Boltzmann transport (16 atoms, 14 bands, 271 irreducible k-points): 6 s on 4 vCPUs (AMD EPYC).", "BoltzTraP2, band interpolation and search for valleys (16 atoms, 14 bands, 271 irreducible k-points): 3 s on 4 vCPUs (AMD EPYC).", "Together these used 2.0 vCPU-hours."]}}